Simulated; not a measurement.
{"film": "amorphous In–Ga–Sn–Zn oxide (In:Ga:Sn:Zn = 2:1:1:2)", "defect": "an oxygen vacancy", "series": "Oxygen vacancies in amorphous In–Ga–Sn–Zn oxide (In:Ga:Sn:Zn = 2:1:1:2), from site to site", "method": "Plane-wave PAW DFT in our DFT code, at the one k-point (¼, ¼, ¼) and at the film's own fixed lattice. r²SCAN found the structures, with the middle of a smooth cutoff at 330 eV in the searches and then at 540 eV. HSE06, DD-PBE0 and HISS are single points at those structures, at 510 eV. DD-PBE0 has 1/ε∞ = 0.259 of exact exchange, by the film's calculated ε∞, and HISS is a double range-separated hybrid. An even number of electrons was relaxed without spin, and then tested for a lower magnetic state in r²SCAN, but in the hybrids only at saddles with a narrow gap. \"HSE06, relaxed\" is no single point, but has each structure converged again in HSE06. At each charge DFT relaxed starting structures about the site, and for a full shell that stayed there a learned potential proposed more. The lowest form at the site was taken, which needn't be the lowest in the cell. Where hops were searched, it then settled, step by step, into any lower minimum that it reaches with its electrons kept, either over less than 0.2 eV or, if that minimum is no hop away, by a way no higher than its lowest hop. Values are for the settled form unless they say otherwise. A vacancy lies at that O site of the perfect film which is left over when all O are matched to those by the least movement, so it can move while trapped electrons stay on some of the same metals. An ionised one often settles at another site, and its main level then includes that move. Annealing, which wasn't done, would let an ionised one find lower sites and the glass close up further about it, and so raise its levels. Where no other start held two electrons, some moved metals or an O by 1 to 3 Å to make room for them, and how fast such a form arises is unknown. A formation energy has the Fermi level at the conduction edge, counts O from ½O₂ and H from ½H₂ at rest, and has Kumagai and Oba's correction for a charge's images. A level (q/q′) is the Fermi level at which those charges tie. Levels are counted from the same method's conduction edge in the perfect cell, with its atoms at rest, so a negative one is in the gap and a positive one in the band. That edge is at Γ, from a 2×2×2 mesh. Electrons that spread over more than a quarter of the atoms are the band's, and give no value. Atoms' shares and charges, lengths and harmonic wavenumbers are r²SCAN's. A free energy adds the ideal gas and three modes for each atom that comes or goes, and no other change in the film's vibrations or edges. To see whether the glass itself had relaxed, each full shell's form was undone, with any missing O put back in the best of up to 25 holes. A form one hop away wasn't, and may include such a gain. It's the end of one of the lowest few hops, and others may end lower. A metal counts as bonded to O and to H within 2.65 and 2.45 Å for In, 2.35 and 2.2 Å for Ga, 2.6 and 2.35 Å for Sn and 2.5 and 2.25 Å for Zn. A bond to O is broken or made if it passes that by 0.15 Å on both sides. Coordinates are in Å from the O, the vacant site, the H or the middle of two H.", "film's_making": "The film is modelled by 6 cubic and periodic cells of 145 atoms, with no surface and no hydrogen of their own. They're fully oxidised (In at +3, Ga at +3, Sn at +4, Zn at +2), so no cation dopes them, and they have no carriers. A learned potential cooled each from a melt, at 30 K/ps from 1,900 to 700 K, at no pressure. Its cations began mixed at random, and cells so small can't show whether they would separate. 1 more of this film's cells was dropped for beginning to crystallise. r²SCAN relaxed the cells to zero pressure, though a cube keeps a shear stress, mostly of 1 to 2 GPa, and aged them: it put a vacancy (neutral, and +2) or a proton at each O, or a hydride beside each metal atom, relaxed, undid that and relaxed again, and kept forms that were over 0.04 eV lower with no O–O or metal–metal bond. A wider search can still find lower ones. A sputtered or ALD film isn't made so, and its structure may differ.", "known_errors": "A random sample of defects was repeated, across some tens of amorphous oxides of In or Sn with various other cations. At the same structures, 34 r²SCAN levels differed in VASP by 0.03 eV, and 70 formation energies by 0.05 (root mean squares; 2 and 4% of the gap). From each method's conduction edge, 136 levels lay on average 0.53 eV higher in r²SCAN than in the RPA with G₀W₀'s edge, and 0.38 higher in HSE06 (20 and 14% of G₀W₀'s gap). DD-PBE0's and HISS's differed from the RPA's by 2 and 4% of it (root mean squares), though their gaps are 19 and 23% wider. None of those was a one-electron level, or that of a hydroxyl's own search. The following tests are of the same methods in amorphous In–Ga–Zn oxides, and not in this film. At 34 sites r²SCAN's search was repeated with twice the effort and another seed. Of their 60 forms, 49 kept their energy within 0.05 eV. Seven came out lower, by up to 0.4 eV (about 30% of r²SCAN's gap), and four higher, by up to 0.75. Forms in five compositions were relaxed again in cells eight times as large, in r²SCAN at the lower cutoff and with no new search. Some bare vacancies then gave their electrons to the band, and fell by 0.4 to 1.5 eV (30% of r²SCAN's gap or more), so the small cell can hold forms that a film wouldn't. They were all three neutral ones whose filled level lay within 0.3 eV of the conduction edge, three of 13 from there to 0.7, and seven of nine at +1 within 0.6, but none of 13 deeper forms. With electrons kept at the defect, 39 levels moved by 0.05 eV (root mean square; 4% of that gap), and 81 formation energies by 0.06, but 20 others, in which more than five atoms move over 0.5 Å, by 0.18 (15%). Where the ionised vacancy barely stays at its site, how far it settles depends on the search. ", "lab_check": "Nothing that this method gives for defects in this film has been checked against measurements. Against six measured amorphous oxides with Sn or Mg, HSE06's gaps were on average 31% too narrow, and HISS's and DD-PBE0's 12 and 15% off (root mean squares). What follows is of the same method in oxides of In, Ga and Zn alone. We found no measured thermodynamic level or formation energy of this defect in an amorphous film, so those and their trends with composition are unchecked. In crystalline ZnO, each method makes the vacancy deep, with no stable +1 charge, as is observed. Its filled level's depth there was 32% (1.0 eV) less than its absorption peak's energy in HSE06, which misses our bar of 0.8 eV, and 9 to 11% less in DD-PBE0 and HISS. With no bar set, 53 neutral vacancies' filled levels in amorphous InGaZnO₄ were compared with the mean optical depths of states in two sorts of transistor, which were put down to vacancies only by comparison with DFT. On average HSE06's were 17 and 31% too shallow, DD-PBE0's 36 and 13% too deep, and HISS's within 15%. HSE06's gap of amorphous InGaZnO₄ is 21% under measured ones, and DD-PBE0's and HISS's are 8 to 9% over.", "cell": {"atoms": "In20 Ga10 Sn10 Zn20 O85", "side_Å": 12.07, "film's_density_g/cm³": 6.36}, "site": "cell 1, site 104 (InGaZn2), an O that was chosen at random, apart from its cell's others", "that_O_in_the_perfect_film": {"its_metals_(and_how_many_O_each_has)": "Ga at 1.86 Å (5 O), Zn at 1.97 Å (4 O), Zn at 2.15 Å (6 O), In at 2.26 Å (6 O)", "Bader_charge_e": -1.3, "electron's_potential_energy_over_the_mean_at_O_eV": 0.19, "atoms_within_3.5_Å_xyz": "O 0.00 0.00 0.00; Ga 1.65 -0.17 0.85; Zn -0.23 0.33 -1.93; Zn -0.59 1.78 1.05; In -1.41 -1.74 -0.29; O 1.01 0.90 2.33; O -2.31 0.63 1.55; O -0.87 -1.51 -2.35; O 2.70 -1.18 -0.47; O 1.60 -1.72 1.95; O -0.90 2.15 -2.09; O -2.91 -0.52 -1.09; O 0.82 3.08 0.32; O 1.54 0.81 -2.75; O -0.13 -3.27 0.24; Zn 1.18 2.82 -1.65"}, "cell's_gap_eV": {"r²SCAN": 1.35, "HSE06": 2.42, "DD-PBE0": 3.2, "HISS": 3.37, "HSE06, relaxed": 2.49}, "calculated_static_permittivity_in_the_correction": 14.9, "charges": [{"charge": "+2", "starting_structures": "28, of which 3 went to another place or bonding", "has_settled_at_another_O_site": {"its_metals_(and_how_many_O_each_has)": "Sn at 2.04 Å (6 O), In at 2.10 Å (6 O), In at 2.24 Å (7 O)", "Bader_charge_e": -1.28, "electron's_potential_energy_over_the_mean_at_O_eV": 0.7}, "from_the_chosen_site_Å": 3.16, "film's_change": {"furthest_move": "O by 3.24 Å", "move_over_0.5_Å": "5 O and 1 Ga", "bonds_broken": "3 In–O, 1 Ga–O, 1 Sn–O and 2 Zn–O", "bonds_made": "3 In–O, 3 Ga–O and 2 Zn–O"}, "atoms_within_3.5_Å_xyz": "In 1.64 -1.06 0.97; O 1.78 -0.72 -1.11; O -1.26 1.83 0.63; Sn -1.35 0.29 1.96; O 0.60 0.04 2.38; In 0.09 -0.37 -2.45; O -0.13 -2.50 0.35; O -2.00 -0.54 -1.85; O -2.62 -0.63 0.71; Zn 2.72 1.02 -0.80; In -2.42 1.50 -1.14; Zn -2.18 -2.13 -0.40; O 2.97 0.73 1.11; O -0.82 1.80 -2.65", "formation_energy_eV": {"r²SCAN": 2.04, "HSE06": 2.23, "DD-PBE0": 2.94, "HISS": 3.45, "HSE06, relaxed": 2.27}, "of_which_the_images'_correction_in_r²SCAN_eV": 0.37, "formation_energy_at_the_chosen_site,_before_it_settles_eV": {"r²SCAN": 3.32, "HSE06": 3.49, "DD-PBE0": 4.21, "HISS": 4.67, "HSE06, relaxed": 3.53}}, {"charge": "+1", "starting_structures": "3, of which 3 gave electrons to the conduction band", "no_form": "r²SCAN found none here, and the hybrids weren't tried."}, {"charge": "0", "starting_structures": "32, of which 4 gave electrons to the conduction band", "trapped_electrons": {"of_the_highest_filled_level": "Ga with 4 O has 20% (and gains 0.67 e), Zn with 3 O has 18% (and gains 0.43 e)", "closest_of_those_metals": "Ga–Zn at 2.64 Å, against 3.39 in the perfect film"}, "film's_change": {"furthest_move": "Zn by 0.51 Å", "move_over_0.5_Å": "1 Zn"}, "atoms_within_3.5_Å_xyz": "Zn 0.02 0.31 -1.49; Ga 1.52 -0.10 0.63; Zn -0.56 2.03 1.25; In -1.51 -1.91 -0.37; O 0.93 0.93 2.23; O -2.21 0.65 1.48; O -0.76 -1.39 -2.28; O 1.60 -1.63 1.84; O -0.84 2.06 -1.99; O 2.74 -1.23 -0.57; O -2.92 -0.57 -1.10; O 1.55 0.77 -2.76; O 0.81 3.17 0.34; O -0.15 -3.28 0.26; Zn 1.19 2.81 -1.61", "trapped_electrons'_Kohn–Sham_level_eV": {"r²SCAN": -0.48, "HSE06": -1.01, "DD-PBE0": -1.73, "HISS": -1.53, "HSE06, relaxed": -1.08}, "formation_energy_eV": {"r²SCAN": 3.95, "HSE06": 3.8, "DD-PBE0": 3.84, "HISS": 4.28, "HSE06, relaxed": 3.8}}], "level_(+2/0)_from_the_conduction_edge_eV": {"r²SCAN": 0.96, "HSE06": 0.79, "DD-PBE0": 0.45, "HISS": 0.41, "HSE06, relaxed": 0.77}, "stable_charge_at_the_conduction_edge,_before_any_hop": {"r²SCAN": "+2", "HSE06": "+2", "DD-PBE0": "+2", "HISS": "+2", "HSE06, relaxed": "+2"}, "those_methods_agree_on_it": true, "levels_with_every_charge_at_the_chosen_site_eV": {"(+2/0)": {"r²SCAN": 0.32, "HSE06": 0.16, "DD-PBE0": -0.18, "HISS": -0.19, "HSE06, relaxed": 0.13}}, "note_on_the_runs": "A run of rough relaxations has up to four, with the time of all and the steps of the longest.", "run_times": ["rough r²SCAN relaxations of a search, in our DFT code, 29 runs (144 to 145 atoms): 44 to 1,266 s each on 4 vCPUs (AMD EPYC, AMD EPYC 9755, Intel Xeon).", "relaxations with a learned potential, and not DFT, 2 runs (144 atoms): 7 s each on one shared H100.", "r²SCAN relaxation and single point, in our DFT code, 4 runs (144 to 145 atoms): 151 to 257 s each on 8 vCPUs (AMD EPYC, AMD EPYC 9755, Intel Xeon).", "single points in HSE06, DD-PBE0, HISS, with the search for lower states, in our DFT code, 4 runs (144 to 145 atoms): 35 to 50 s each on one H100.", "HSE06 relaxation and single point, in our DFT code, 4 runs (144 to 145 atoms): 21 to 34 s each on one H100.", "the molecule O₂ in each method, in our DFT code (2 atoms): 82 s on one H200.", "r²SCAN force constants by finite differences, in our DFT code (145 atoms): 347 s on 8 vCPUs (Intel Xeon).", "single points in r²SCAN, HSE06, DD-PBE0, HISS, with the search for lower states, in our DFT code (145 atoms): 96 s on one H100.", "single points in HSE06, with the search for lower states, in our DFT code (145 atoms): 31 s on one H100."]}